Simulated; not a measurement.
{"formula": "Cu2Zn", "space_group": "Cmcm", "property": "relaxed structure and formation energy", "method": {"name": "r²SCAN", "program": "dft", "known_error": "On alloys and other crystals with few anions or none in our tests, it missed measured formation enthalpies by 0.05 eV per atom and volumes by 1.5% on average. Its competing phases and elements may have used any of our builds. Put on one zero, their energies agreed within 0.13 meV per atom in nine of ten, but about one magnetic run in fifty ended in another state."}, "notes": ["A learned potential took the relaxation's first steps, and DFT finished it. No distortion of lower symmetry was looked for, except any that an order of spins or orbitals brings, so the crystal may be unstable against one.", "The hull is built from a list of measured and predicted phases of these elements, in the same method. Most of those were relaxed by a learned potential and then loosely by DFT, which in a few left the potential's cell as it was.", "In our tests the cohesive energies of 22 transition metals missed by 0.4 eV per atom on average, and a compound carries its elements' errors in proportion.", "The states at the Fermi level are averaged over about 0.1 eV.", "The formation energy is relative to fcc Cu and hcp Zn."], "caution": "Some of these results are doubtful; see the notes after them.", "values": {"formation_energy_eV_per_atom": -0.082, "energy_above_hull_meV_per_atom": 5, "cohesive_energy_eV_per_atom": 3.17, "band_gap_eV": 0.0, "states_at_fermi_level_per_eV_per_atom": 0.25, "unenhanced_sommerfeld_coefficient_mJ_per_K2_per_mol_of_atoms": 0.6, "density_g_per_cm3": 8.83, "volume_Å3_per_atom": 12.07, "magnetic_order": "none", "dimensions_of_bonding": 3, "is_polar": false, "nearest_neighbours_Å": {"Cu–Zn": 2.54}, "neighbours": {"Cu": "5 Zn at 2.54 to 2.60 Å and 7 Cu (2 at 2.56, 2 at 2.57 and 3 at 2.59 Å) [anticuboctahedron]", "Zn": "10 Cu at 2.54 to 2.60 Å and 2 Zn at 2.63 Å [anticuboctahedron]"}, "lowest_mixture_of_other_formulas": [{"formula": "Cu3Zn", "space_group": "Pm-3m", "share_of_atoms": 0.772, "formation_energy_eV_per_atom": -0.076, "structure_is_by_analogy": true}, {"formula": "Cu5Zn8", "space_group": "I-43m", "share_of_atoms": 0.228, "formation_energy_eV_per_atom": -0.126, "structure_is_from": "the Materials Project"}], "energy_above_that_mixture_meV_per_atom": 5}, "structure": {"cell": {"a": 7.711, "b": 4.446, "c": 4.224}, "sites": [["Cu", "8g", 0.1681, 0.1685, 0.25], ["Zn", "4c", 0, 0.6759, 0.25]], "relaxed_in": "r²SCAN", "before_relaxation": {"source": "a calculated one from the Alexandria database", "space_group": "Cmcm", "cell": {"a": 7.809, "b": 4.505, "c": 4.297}, "sites": [["Cu", "8g", 0.1682, 0.1685, 0.25], ["Zn", "4c", 0, 0.6762, 0.25]]}}, "notes_on_the_results": {"notes": ["Another structure of this formula, one from Alexandria in space group Cmmm, lies 2 meV per atom above the crystal, which counts as a tie, and has nearly the same volume.", "No lower state came from starting with parallel spins."]}, "run_times": {"relaxation_and_ground_state": ["The learned potential PET-MAD, first guess at the structure, which DFT may not use (6 atoms): 12 s on 4 vCPUs (AMD EPYC).", "r²SCAN single point, 5 runs (6 atoms): from 7 s (448 k-points, light settings) to 14 s (1,152 k-points) on 4 vCPUs (AMD EPYC), summing to 50 s.", "r²SCAN relaxation (6 atoms, 560 k-points, 5 steps): 17 s on 4 vCPUs (AMD EPYC).", "r²SCAN relaxation (6 atoms, 1,152 k-points, 6 steps): 12 s on 16 vCPUs (AMD EPYC).", "r²SCAN single point with band energies (6 atoms, 640 k-points, bands at 430 k-points): 19 s on 4 vCPUs (AMD EPYC).", "Together these used 9.7 vCPU-minutes."]}}